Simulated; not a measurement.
{"formula": "HfZr2Ni9", "space_group": "P4/mmm", "property": "orbital make-up of the electronic states", "method": {"name": "r²SCAN, with Löwdin's projections of the states", "program": "our DFT code", "known_error": "In our tests on 61 crystals, our DFT code and VASP agreed within 0.05 eV on a centre and 1 point on a share nine times in ten, but another choice of orbitals often changes a share by 10 to 60% of itself, and typically moves a centre by 0.1 eV, or by 0.3 for an early metal's d and 0.7 for a metal's p."}, "notes": ["Our DFT code projects the states on free atoms' orbitals, made orthogonal by Löwdin's method, and our own script averages over energy, so counts and shares are approximate.", "A shell's centre is the mean energy of the middle 80% of its filled states, over all its element's atoms, and its marks are the means around their 10% and 90% points. Its count includes its share of the bonds, so a formally empty shell has one too.", "Energies are from the Fermi level, and states are counted down to −12 eV, or −17 for Hf 5d and Zr 4d. A shell may have gaps between its marks, so its centre is a mean and needn't be a level. Weight in a distant band can pull a mark far out, and the centre too.", "Densities of states are of both spins, and are converged to about 5%, except beside narrow peaks and in dips. Those at the Fermi level are averaged over about 0.1 eV, so beside a steep edge they take in its tail.", "These states are calculated without spin–orbit coupling, which would split Hf 5d."], "caution": "Some of these results are doubtful; see the notes after them.", "structure": {"cell": {"a": 3.708, "c": 11.138}, "sites": [["Hf", "1a", 0, 0, 0], ["Zr", "2g", 0, 0, 0.3328], ["Ni", "1c", 0.5, 0.5, 0], ["Ni", "2e", 0, 0.5, 0.5], ["Ni", "2h", 0.5, 0.5, 0.3327], ["Ni", "4i", 0, 0.5, 0.1656]], "relaxed_in": "r²SCAN", "starting_structure": "a calculated one from the Alexandria database"}, "values": {"filled_shells": {"Hf 5d": {"electrons_per_atom": 3.2, "centre_eV": -4.11, "lower_mark_eV": -5.8, "upper_mark_eV": -2.1}, "Zr 4d": {"electrons_per_atom": 3.2, "centre_eV": -4.04, "lower_mark_eV": -5.7, "upper_mark_eV": -2.0}, "Ni 3d": {"electrons_per_atom": 8.8, "centre_eV": -2.93, "lower_mark_eV": -4.4, "upper_mark_eV": -1.7}}, "states_at_the_fermi_level_per_eV_per_atom": 0.25, "mean_states_per_eV_per_atom_in_ranges_from_the_fermi_level": {"−1.5 to 0 eV": 0.33, "−0.3 to 0 eV": 0.067, "0 to 0.3 eV": 1.81, "0 to 1.5 eV": 1.14}, "shares_at_the_fermi_level_percent": {"Ni 3d": 37, "Zr 4d": 16, "Hf 5d": 6, "the rest": 41}, "states_at_the_fermi_level_per_eV_per_atom_of_its_element": {"Hf 5d": 0.18, "Zr 4d": 0.25, "Ni 3d": 0.13}}, "ground_state": {"method": "r²SCAN", "program": "our DFT code", "energy_above_hull_meV_per_atom": 44, "magnetic_order": "none"}, "notes_on_the_results": {"notes": ["Within 1.5 eV of the Fermi level the density of states, per eV and atom and averaged over about 0.1 eV, is highest (2.40) at +0.25 eV. It stays above half of that from +0.08 to +0.83 eV. Within 1.5 eV of the Fermi level it is lowest (0.031) at −0.25 eV.", "The rest of the states lies in shells that aren't named, such as most elements' outer s, or in no orbital, as between the atoms. At the Fermi level it is so large that the named shells are a poor description. Most metals' empty p shells aren't projected on, so their neighbours' counts and shares take in part of that weight.", "The remaining notes are on the crystal's structure and ground state.", "Spin–orbit coupling takes the ground state's density of states at the Fermi level from 0.25 to 0.11 per eV per atom."]}, "run_times": {"this_property": ["Our DFT code, r²SCAN single point with density of states (12 atoms, 400 k-points, 1,944-point k-mesh for the density of states): 42 s on 16 vCPUs (Intel Xeon)."]}}